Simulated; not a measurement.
{"material": "WNi₄ on AlGaN₂(10-10)", "family": "contacts to nitride semiconductors", "design": {"semiconductor": "AlGaN2", "face": "(10-10)", "contact": "WNi4"}, "name": "WNi₄ on AlGaN₂(10-10)", "semiconductor": "AlGaN2", "semiconductor_face": "(10-10)", "contact": "WNi4", "contact_structure": "relaxed from COD 1523560", "contact_space_group": "I4/m", "spin": "none, so any magnetic order is left out", "terminating_element": null, "segregated_element": null, "method": "Periodic cells of alternating semiconductor and contact, each with two interfaces and its own orientation of the contact, which takes the strain. The learned potential PET-MAD chose each cell's endings and arrangement. Our DFT code then relaxed all but the semiconductor's middle in r²SCAN (PAW, 480 eV). A barrier joins r²SCAN's Fermi level to the bulk's HSE06 band edges through the electrostatic potential in that middle, with spin–orbit coupling in the valence edge. It is the named face's, and the interface energy is the mean of that face's and the opposite one's. The interface energy is against the bulk semiconductor and the strained contact, whose strain energy is the learned potential's, at the chemical potentials given, which are in the middle of any range that is left free, and against the pure element for any added atoms. That with no reservoir has each cell at the potentials that favour it least, of those that the two crystals allow with the difference between the two mixed elements held as given. A relaxation has settled once its forces are under 0.12 eV/Å and the next step promises under 0.03 eV, or once they are under 0.35 eV/Å and two steps have gained under 0.03 eV.", "check_against_measurements": {"summary": "This method failed its comparison with measurements on such contacts. Against published electron barriers of 13 contacts on GaN and AlN, it was 1.16 eV off (root mean square), though studies of n-type and p-type layers differ by more than that among themselves. Within one study, the difference between two contacts was 1.00 eV off, which is worse than the 0.42 eV of predicting none. AlGaN₂, BN, most compounds and interface energies are unchecked. That comparison came before the search was made to favour stoichiometric faces, and a rerun of most of its cases was still worse than predicting none. The calculated gaps of GaN and AlN are 3.15 and 5.61 eV, against a measured 3.43 (Liu et al., MRS Proceedings) and 6.02 (Physical Review B 82, 075208, 2010). So these values are this method's, and aren't known to be a real contact's.", "properties": {}}, "notes": ["this face is nonpolar, but the ordered crystal's two sides differ, so the barrier is one side's, and is rough, as the potential's slope in the semiconductor's middle is followed in a straight line to the face", "every interface is clean and at 0 K; the search lets the outer 3 to 4 Å of each crystal mix, which for a reactive metal can take up most or all of the contact, as that may be only 11 Å thick", "the search is short and can miss the lowest arrangement, and the barriers have no image lowering or band bending", "the k-mesh is shifted to leave out the zone's centre, so states at a band's very edge aren't sampled; a negative barrier means that the Fermi level lies in the band, and its size is rough", "VASP supplied the band edges' small steps from the k-mesh to the true extrema, and the spin–orbit shift", "the two mixed elements' chemical potentials differ as the energies of formation of AlN and GaN do, or as nearly as the contact allows", "in choosing the cells, any more or less N than a stoichiometric face has was priced at whichever end of the semiconductor's range of chemical potentials favours it least", "AlGaN₂ is an ordered crystal, which stands for the alloy with equal parts"], "electron_barrier_eV": 2.03, "hole_barrier_eV": 2.15, "hse06_band_gap_eV": 4.18, "interface_energy_J_per_m2": 2.12, "interface_energy_with_no_reservoir_J_per_m2": 2.12, "values_are": "means over the cells", "cells_without_a_result": 0, "barrier_standard_error_eV": 0.19, "barrier_standard_error_is": "from the 0.27 eV by which such a contact's cells usually scatter", "chemical_potentials_against_the_elements_eV": {"Al": -2.6, "Ga": -0.65, "N": -0.65, "W": -0.15, "Ni": -0.04}, "cells": [{"contact_face": "(001)", "contact_strains_percent": [6.1, -6.4], "area_angstrom2": 64.1, "formula": "Al36Ga40N76Ni64W16", "electron_barrier_eV": 2.09, "hole_barrier_eV": 2.09, "interface_energy_J_per_m2": 2.17, "rough_electron_barrier_at_the_opposite_face_eV": 1.55, "k_mesh": [4, 4, 1], "largest_force_eV_per_angstrom": 0.091, "relaxation_settled": true, "thickest_mixed_layer_angstrom": 0.0, "contact_atoms": 80, "contact_atoms_over_3.6_angstrom_from_the_semiconductors": 52, "structure_from_the_learned_potential": {"lattice_angstrom": [[-3.145, 5.098, 0.0], [-9.436, -5.098, 0.0], [5.169, 0.973, 40.636]], "species": ["Ni", "Ni", "Ni", "W", "Ni", "W", "Ni", "Ni", "Ni", "Ni", "Ni", "W", "Ni", "Ni", "Ni", "Ni", "Ni", "W", "Ni", "Ni", "N", "Ga", "N", "Ga", "N", "Ga", "N", "Ga", "Al", "N", "Al", "Al", "N", "Al", "N", "N", "N", "Ga", "N", "N", "N", "Ga", "Ga", "Ga", "N", "Al", "Al", "N", "Al", "Al", "N", "N", "N", "N", "N", "N", "Ga", "Ga", "Ga", "Ga", "Al", "N", "Al", "N", "Al", "N", "Al", "N", "Ga", "N", "Ga", "N", "Ga", "N", "Ga", "N", "Al", "N", "Al", "N", "Al", "N", "Al", "N", "Ga", "N", "Ga", "N", "Ga", "N", "Ga", "N", "Al", "N", "Al", "N", "Al", "N", "Al", "N", "Ga", "N", "Ga", "N", "Ga", "N", "Ga", "N", "Al", "N", "Al", "N", "Al", "N", "Al", "N", "Ga", "N", "Ga", "N", "Ga", "N", "Ga", "N", "Al", "N", "Al", "N", "Al", "N", "Al", "N", "Ga", "N", "Ga", "N", "Ga", "N", "Ga", "N", "Al", "Al", "Al", "N", "Al", "N", "N", "N", "N", "N", "Ga", "Ga", "Ga", "N", "N", "Ga", "N", "Al", "N", "Al", "N", "Al", "Al", "N", "N", "N", "N", "Ga", "Ga", "Ga", "Ga", "N", "Ni", "Ni", "Ni", "Ni", "W", "Ni", "Ni", "W", "Ni", "Ni", "Ni", "Ni", "W", "W", "Ni", "Ni", "Ni", "Ni", "Ni", "Ni", "Ni", "Ni", "W", "W", "Ni", "Ni", "Ni", "Ni", "Ni", "Ni", "Ni", "Ni", "W", "W", "Ni", "Ni", "Ni", "Ni", "Ni", "Ni", "Ni", "Ni", "W", "W", "Ni", "Ni", "Ni", "Ni", "Ni", "Ni", "Ni", "Ni", "W", "W", "Ni", "Ni", "Ni", "Ni", "Ni", "Ni"], "cartesian_positions_angstrom": [[-1.595, -0.195, -16.779], [-11.658, -0.328, -16.715], [-4.228, -0.225, -16.63], [-2.212, 2.177, -16.663], [-4.711, 2.223, -16.589], [-6.747, -0.357, -16.559], [-7.196, 2.173, -16.517], [-6.557, -3.032, -16.475], [-9.204, -0.362, -16.471], [-9.166, -3.116, -16.453], [-3.494, 3.702, -15.12], [-2.774, -1.192, -14.945], [-10.463, -1.662, -14.927], [-5.242, -1.569, -14.896], [-7.894, -1.84, -14.873], [-5.809, 0.994, -14.741], [-3.53, 1.224, -14.676], [-11.018, 0.686, -14.396], [-8.155, 0.571, -14.336], [-1.198, 0.861, -14.357], [-2.744, 0.026, -13.391], [-2.676, 2.846, -13.218], [-6.646, 0.617, -13.122], [-6.404, -2.408, -13.121], [-9.607, 0.641, -13.071], [-9.295, -2.393, -13.086], [-9.241, -4.45, -13.055], [-6.814, 2.523, -13.059], [-3.099, -0.071, -11.452], [-3.093, 3.206, -11.406], [-6.336, 0.01, -11.373], [-3.12, 5.105, -11.302], [-6.339, 3.16, -11.32], [-9.448, 0.035, -11.286], [-6.314, -1.877, -11.292], [-9.427, -1.855, -11.283], [-4.686, 0.558, -10.568], [-4.706, 2.505, -10.527], [-1.58, 0.56, -10.487], [-7.878, 0.583, -10.405], [-11.016, 0.588, -10.39], [-1.565, 2.519, -10.411], [-7.867, -2.556, -10.367], [-7.891, 2.534, -10.366], [-4.707, 3.184, -8.698], [-4.711, 0.016, -8.666], [-1.577, -0.018, -8.642], [-11.009, -1.898, -8.624], [-7.864, 0.004, -8.59], [-11.008, -0.003, -8.584], [-4.728, -1.871, -8.6], [-7.867, -1.885, -8.584], [-3.145, 0.571, -7.749], [-6.275, 0.59, -7.741], [-9.452, -4.53, -7.722], [-9.437, 0.584, -7.7], [-6.278, 2.553, -7.728], [-3.154, 2.536, -7.724], [-9.444, -2.565, -7.693], [-6.29, -2.549, -7.682], [-6.285, 0.017, -5.902], [-6.291, -1.876, -5.892], [-3.146, 0.009, -5.906], [-6.286, 3.211, -5.918], [-9.44, -5.095, -5.893], [-3.148, 3.205, -5.918], [-9.435, 0.006, -5.884], [-9.439, -1.887, -5.899], [-7.864, -2.548, -4.994], [-11.009, 0.584, -4.994], [-4.718, -2.548, -4.994], [-7.864, 0.584, -4.994], [-4.718, 2.55, -4.994], [-4.718, 0.584, -4.994], [-11.009, -2.548, -4.994], [-1.573, 0.584, -4.994], [-4.718, 0.012, -3.178], [-4.718, -1.881, -3.178], [-1.573, 0.012, -3.178], [-4.718, 3.217, -3.178], [-11.009, 0.012, -3.178], [-11.009, -1.881, -3.178], [-7.864, 0.012, -3.178], [-7.864, -1.881, -3.178], [-6.291, -2.548, -2.27], [-9.436, 0.584, -2.27], [-6.291, 2.55, -2.27], [-6.291, 0.584, -2.27], [-3.145, 2.55, -2.27], [-3.145, 0.584, -2.27], [-9.436, -2.548, -2.27], [-9.436, -4.514, -2.27], [-3.145, 0.012, -0.454], [-6.291, 3.217, -0.454], [-9.436, -5.086, -0.454], [-3.145, 3.217, -0.454], [-9.436, 0.012, -0.454], [-9.436, -1.881, -0.454], [-6.291, 0.012, -0.454], [-6.291, -1.881, -0.454], [-4.718, -2.548, 0.454], [-7.864, 0.584, 0.454], [-4.718, 2.55, 0.454], [-4.718, 0.584, 0.454], [-11.009, -2.548, 0.454], [-1.573, 0.584, 0.454], [-7.864, -2.548, 0.454], [-11.009, 0.584, 0.454], [-1.573, 0.012, 2.27], [-4.718, 3.217, 2.27], [-11.009, 0.012, 2.27], [-11.009, -1.881, 2.27], [-7.864, 0.012, 2.27], [-7.864, -1.881, 2.27], [-4.718, 0.012, 2.27], [-4.718, -1.881, 2.27], [-6.291, 2.55, 3.178], [-6.291, 0.584, 3.178], [-3.145, 2.55, 3.178], [-3.145, 0.584, 3.178], [-9.436, -2.548, 3.178], [-9.436, -4.514, 3.178], [-6.291, -2.548, 3.178], [-9.436, 0.584, 3.178], [-9.436, -5.086, 4.994], [-3.145, 3.217, 4.994], [-9.436, 0.012, 4.994], [-9.436, -1.881, 4.994], [-6.291, 0.012, 4.994], [-6.291, -1.881, 4.994], [-3.145, 0.012, 4.994], [-6.291, 3.217, 4.994], [-4.717, 2.547, 5.887], [-4.721, 0.584, 5.906], [-11.01, -2.545, 5.889], [-1.573, 0.59, 5.896], [-7.86, -2.542, 5.9], [-11.007, 0.593, 5.906], [-4.721, -2.546, 5.9], [-7.865, 0.587, 5.914], [-1.574, 0.01, 7.697], [-4.721, 0.012, 7.716], [-11.004, 0.02, 7.715], [-4.716, 3.214, 7.702], [-7.863, 0.018, 7.728], [-11.01, -1.873, 7.706], [-7.854, -1.878, 7.734], [-4.725, -1.884, 7.734], [-3.142, 0.59, 8.603], [-9.442, -4.51, 8.61], [-9.445, -2.554, 8.587], [-3.146, 2.547, 8.6], [-6.278, 2.54, 8.597], [-6.292, 0.577, 8.646], [-9.436, 0.597, 8.653], [-6.289, -2.546, 8.642], [-9.444, -1.865, 10.394], [-3.146, 5.102, 10.413], [-6.263, 3.245, 10.395], [-3.161, 0.026, 10.411], [-3.149, 3.233, 10.413], [-9.432, 0.01, 10.469], [-6.286, 0.032, 10.479], [-6.288, -1.856, 10.542], [-4.699, 0.654, 11.271], [-1.578, 0.632, 11.288], [-11.034, 0.591, 11.298], [-7.925, -2.573, 11.323], [-7.783, 2.561, 11.332], [-11.002, -2.43, 11.356], [-4.718, 2.598, 11.371], [-7.87, 0.622, 11.365], [-4.25, 0.64, 13.153], [-11.66, 0.516, 13.151], [-6.801, 0.572, 13.13], [-9.17, 0.726, 13.143], [-1.648, 0.585, 13.288], [-8.876, -1.956, 13.42], [-3.771, -1.829, 13.43], [-6.31, -1.798, 13.418], [-4.398, 3.216, 13.604], [-2.006, 3.135, 13.602], [-7.5, -3.187, 15.022], [-8.164, 1.888, 15.047], [-5.652, 1.829, 15.091], [-10.198, -0.552, 15.092], [-7.693, -0.594, 15.089], [-3.118, 1.735, 15.086], [-3.282, 4.598, 15.112], [-5.158, -0.616, 15.15], [-9.968, -3.193, 15.113], [-2.703, -0.66, 15.18], [-3.853, -1.991, 16.88], [-8.488, -4.424, 16.911], [-6.369, -1.95, 16.915], [-1.588, 0.657, 16.917], [-6.669, 0.58, 16.951], [-1.972, 3.179, 16.804], [-4.135, 0.63, 16.932], [-8.865, -1.895, 16.876], [-4.436, 3.176, 16.814], [-9.117, 0.66, 16.945], [-7.765, -0.682, 18.703], [-3.0, 1.907, 18.659], [-10.289, -0.679, 18.673], [-5.519, 1.921, 18.668], [-7.45, -3.23, 18.744], [-2.743, -0.665, 18.623], [-8.054, 1.922, 18.727], [-3.359, 4.441, 18.622], [-5.221, -0.628, 18.669], [-9.915, -3.195, 18.712], [-8.591, -4.574, 20.481], [-3.742, -1.865, 20.446], [-1.659, 0.575, 20.487], [-6.293, -1.892, 20.462], [-1.932, 3.106, 20.479], [-6.671, 0.631, 20.453], [-8.858, -1.916, 20.481], [-4.136, 0.639, 20.462], [-9.182, 0.614, 20.472], [-4.361, 3.21, 20.441], [-3.01, 1.861, 22.298], [-7.76, -0.657, 22.236], [-5.481, 1.938, 22.193], [-10.318, -0.683, 22.273], [-2.782, -0.703, 22.383], [-7.459, -3.224, 22.147], [-3.404, 4.398, 22.353], [-8.003, 1.965, 22.137], [-9.942, -3.208, 22.234], [-5.193, -0.634, 22.29]]}, "structure_relaxed_in_r2scan": {"lattice_angstrom": [[-3.145, 5.098, 0.0], [-9.436, -5.098, 0.0], [5.164, 0.974, 40.6]], "species": ["Ni", "Ni", "Ni", "W", "Ni", "W", "Ni", "Ni", "Ni", "Ni", "Ni", "W", "Ni", "Ni", "Ni", "Ni", "Ni", "W", "Ni", "Ni", "N", "Ga", "N", "Ga", "N", "Ga", "N", "Ga", "Al", "N", "Al", "Al", "N", "Al", "N", "N", "N", "Ga", "N", "N", "N", "Ga", "Ga", "Ga", "N", "Al", "Al", "N", "Al", "Al", "N", "N", "N", "N", "N", "N", "Ga", "Ga", "Ga", "Ga", "Al", "N", "Al", "N", "Al", "N", "Al", "N", "Ga", "N", "Ga", "N", "Ga", "N", "Ga", "N", "Al", "N", "Al", "N", "Al", "N", "Al", "N", "Ga", "N", "Ga", "N", "Ga", "N", "Ga", "N", "Al", "N", "Al", "N", "Al", "N", "Al", "N", "Ga", "N", "Ga", "N", "Ga", "N", "Ga", "N", "Al", "N", "Al", "N", "Al", "N", "Al", "N", "Ga", "N", "Ga", "N", "Ga", "N", "Ga", "N", "Al", "N", "Al", "N", "Al", "N", "Al", "N", "Ga", "N", "Ga", "N", "Ga", "N", "Ga", "N", "Al", "Al", "Al", "N", "Al", "N", "N", "N", "N", "N", "Ga", "Ga", "Ga", "N", "N", "Ga", "N", "Al", "N", "Al", "N", "Al", "Al", "N", "N", "N", "N", "Ga", "Ga", "Ga", "Ga", "N", "Ni", "Ni", "Ni", "Ni", "W", "Ni", "Ni", "W", "Ni", "Ni", "Ni", "Ni", "W", "W", "Ni", "Ni", "Ni", "Ni", "Ni", "Ni", "Ni", "Ni", "W", "W", "Ni", "Ni", "Ni", "Ni", "Ni", "Ni", "Ni", "Ni", "W", "W", "Ni", "Ni", "Ni", "Ni", "Ni", "Ni", "Ni", "Ni", "W", "W", "Ni", "Ni", "Ni", "Ni", "Ni", "Ni", "Ni", "Ni", "W", "W", "Ni", "Ni", "Ni", "Ni", "Ni", "Ni"], "cartesian_positions_angstrom": [[-1.642, -0.189, -16.778], [-11.688, -0.303, -16.678], [-4.237, -0.223, -16.598], [-2.198, 2.209, -16.662], [-4.71, 2.253, -16.582], [-6.771, -0.354, -16.548], [-7.187, 2.17, -16.515], [-6.532, -3.025, -16.436], [-9.219, -0.351, -16.478], [-9.134, -3.054, -16.463], [-3.515, 3.711, -15.106], [-2.769, -1.171, -14.91], [-10.46, -1.607, -14.903], [-5.225, -1.584, -14.878], [-7.888, -1.815, -14.838], [-5.794, 1.025, -14.727], [-3.504, 1.239, -14.672], [-11.001, 0.745, -14.416], [-8.135, 0.606, -14.357], [-1.16, 0.866, -14.421], [-2.72, 0.044, -13.374], [-2.67, 2.859, -13.23], [-6.635, 0.625, -13.114], [-6.407, -2.379, -13.11], [-9.598, 0.658, -13.074], [-9.308, -2.383, -13.085], [-9.221, -4.418, -13.055], [-6.847, 2.524, -13.058], [-3.091, -0.062, -11.47], [-3.094, 3.215, -11.393], [-6.334, 0.021, -11.374], [-3.117, 5.117, -11.32], [-6.343, 3.173, -11.303], [-9.448, 0.046, -11.298], [-6.32, -1.867, -11.262], [-9.428, -1.844, -11.263], [-4.683, 0.565, -10.55], [-4.71, 2.511, -10.542], [-1.572, 0.571, -10.476], [-7.879, 0.593, -10.394], [-11.016, 0.598, -10.383], [-1.566, 2.529, -10.416], [-7.872, -2.547, -10.369], [-7.892, 2.543, -10.367], [-4.707, 3.187, -8.69], [-4.709, 0.02, -8.675], [-1.576, -0.013, -8.653], [-11.01, -1.895, -8.612], [-7.866, 0.008, -8.597], [-11.009, 0.001, -8.592], [-4.728, -1.869, -8.585], [-7.87, -1.883, -8.568], [-3.143, 0.576, -7.742], [-6.275, 0.592, -7.733], [-9.451, -4.526, -7.716], [-9.438, 0.587, -7.694], [-6.277, 2.554, -7.733], [-3.156, 2.538, -7.729], [-9.446, -2.563, -7.695], [-6.291, -2.547, -7.685], [-6.285, 0.017, -5.907], [-6.291, -1.877, -5.883], [-3.146, 0.009, -5.912], [-6.285, 3.21, -5.911], [-9.441, -5.095, -5.899], [-3.148, 3.205, -5.911], [-9.436, 0.006, -5.888], [-9.439, -1.887, -5.891], [-7.864, -2.548, -4.994], [-11.009, 0.584, -4.994], [-4.718, -2.548, -4.994], [-7.864, 0.584, -4.994], [-4.718, 2.55, -4.994], [-4.718, 0.584, -4.994], [-11.009, -2.548, -4.994], [-1.573, 0.584, -4.994], [-4.718, 0.012, -3.178], [-4.718, -1.881, -3.178], [-1.573, 0.012, -3.178], [-4.718, 3.217, -3.178], [-11.009, 0.012, -3.178], [-11.009, -1.881, -3.178], [-7.864, 0.012, -3.178], [-7.864, -1.881, -3.178], [-6.291, -2.548, -2.27], [-9.436, 0.584, -2.27], [-6.291, 2.55, -2.27], [-6.291, 0.584, -2.27], [-3.145, 2.55, -2.27], [-3.145, 0.584, -2.27], [-9.436, -2.548, -2.27], [-9.436, -4.514, -2.27], [-3.145, 0.012, -0.454], [-6.291, 3.217, -0.454], [-9.436, -5.086, -0.454], [-3.145, 3.217, -0.454], [-9.436, 0.012, -0.454], [-9.436, -1.881, -0.454], [-6.291, 0.012, -0.454], [-6.291, -1.881, -0.454], [-4.718, -2.548, 0.454], [-7.864, 0.584, 0.454], [-4.718, 2.55, 0.454], [-4.718, 0.584, 0.454], [-11.009, -2.548, 0.454], [-1.573, 0.584, 0.454], [-7.864, -2.548, 0.454], [-11.009, 0.584, 0.454], [-1.573, 0.012, 2.27], [-4.718, 3.217, 2.27], [-11.009, 0.012, 2.27], [-11.009, -1.881, 2.27], [-7.864, 0.012, 2.27], [-7.864, -1.881, 2.27], [-4.718, 0.012, 2.27], [-4.718, -1.881, 2.27], [-6.291, 2.55, 3.178], [-6.291, 0.584, 3.178], [-3.145, 2.55, 3.178], [-3.145, 0.584, 3.178], [-9.436, -2.548, 3.178], [-9.436, -4.514, 3.178], [-6.291, -2.548, 3.178], [-9.436, 0.584, 3.178], [-9.436, -5.086, 4.994], [-3.145, 3.217, 4.994], [-9.436, 0.012, 4.994], [-9.436, -1.881, 4.994], [-6.291, 0.012, 4.994], [-6.291, -1.881, 4.994], [-3.145, 0.012, 4.994], [-6.291, 3.217, 4.994], [-4.717, 2.544, 5.896], [-4.719, 0.582, 5.895], [-11.01, -2.548, 5.897], [-1.572, 0.588, 5.888], [-7.859, -2.545, 5.908], [-11.007, 0.591, 5.898], [-4.721, -2.548, 5.909], [-7.864, 0.586, 5.903], [-1.57, 0.004, 7.704], [-4.714, 0.006, 7.718], [-11.003, 0.014, 7.72], [-4.713, 3.209, 7.697], [-7.858, 0.013, 7.73], [-11.006, -1.878, 7.7], [-7.848, -1.883, 7.73], [-4.722, -1.891, 7.73], [-3.136, 0.588, 8.594], [-9.438, -4.511, 8.605], [-9.44, -2.557, 8.598], [-3.142, 2.544, 8.613], [-6.275, 2.534, 8.611], [-6.283, 0.572, 8.628], [-9.432, 0.596, 8.635], [-6.285, -2.551, 8.659], [-9.433, -1.867, 10.385], [-3.14, 5.101, 10.427], [-6.26, 3.238, 10.388], [-3.158, 0.016, 10.416], [-3.143, 3.234, 10.403], [-9.416, 0.01, 10.464], [-6.275, 0.022, 10.474], [-6.279, -1.869, 10.53], [-4.692, 0.649, 11.254], [-1.58, 0.632, 11.28], [-11.017, 0.594, 11.286], [-7.917, -2.573, 11.355], [-7.779, 2.548, 11.368], [-10.99, -2.411, 11.37], [-4.713, 2.59, 11.386], [-7.848, 0.613, 11.323], [-4.24, 0.63, 13.152], [-11.672, 0.57, 13.154], [-6.807, 0.62, 13.166], [-9.21, 0.667, 13.191], [-1.66, 0.592, 13.266], [-8.893, -1.962, 13.438], [-3.799, -1.816, 13.435], [-6.328, -1.776, 13.44], [-4.409, 3.242, 13.587], [-2.016, 3.136, 13.583], [-7.519, -3.169, 15.053], [-8.185, 1.912, 15.04], [-5.652, 1.864, 15.103], [-10.233, -0.548, 15.115], [-7.713, -0.577, 15.088], [-3.116, 1.77, 15.089], [-3.304, 4.593, 15.106], [-5.18, -0.583, 15.142], [-9.985, -3.196, 15.103], [-2.722, -0.631, 15.146], [-3.848, -1.965, 16.869], [-8.504, -4.43, 16.904], [-6.378, -1.922, 16.915], [-1.614, 0.664, 16.912], [-6.692, 0.609, 16.938], [-1.988, 3.189, 16.813], [-4.164, 0.659, 16.921], [-8.892, -1.866, 16.867], [-4.447, 3.195, 16.815], [-9.139, 0.686, 16.929], [-7.761, -0.666, 18.69], [-3.012, 1.912, 18.656], [-10.296, -0.654, 18.669], [-5.546, 1.939, 18.667], [-7.473, -3.206, 18.721], [-2.759, -0.644, 18.627], [-8.092, 1.956, 18.704], [-3.388, 4.465, 18.629], [-5.231, -0.605, 18.662], [-9.938, -3.175, 18.693], [-8.584, -4.549, 20.466], [-3.764, -1.858, 20.432], [-1.66, 0.602, 20.472], [-6.321, -1.874, 20.446], [-1.964, 3.129, 20.465], [-6.68, 0.654, 20.443], [-8.895, -1.896, 20.47], [-4.156, 0.673, 20.453], [-9.188, 0.639, 20.466], [-4.389, 3.229, 20.441], [-3.018, 1.872, 22.283], [-7.753, -0.632, 22.217], [-5.505, 1.954, 22.194], [-10.334, -0.669, 22.242], [-2.788, -0.691, 22.351], [-7.478, -3.2, 22.144], [-3.416, 4.428, 22.329], [-8.036, 1.996, 22.138], [-9.953, -3.195, 22.235], [-5.211, -0.596, 22.271]]}}, {"contact_face": "(001)", "contact_strains_percent": [6.1, -6.4], "area_angstrom2": 64.1, "formula": "Al36Ga40N76Ni64W16", "electron_barrier_eV": 1.97, "hole_barrier_eV": 2.21, "interface_energy_J_per_m2": 2.08, "rough_electron_barrier_at_the_opposite_face_eV": 1.76, "k_mesh": [4, 4, 1], "largest_force_eV_per_angstrom": 0.076, "relaxation_settled": true, "thickest_mixed_layer_angstrom": 0.0, "contact_atoms": 80, "contact_atoms_over_3.6_angstrom_from_the_semiconductors": 55, "structure_from_the_learned_potential": {"lattice_angstrom": [[3.145, 5.098, 0.0], [-9.436, 5.098, 0.0], [4.677, -2.378, 40.549]], "species": ["Ni", "Ni", "Ni", "Ni", "Ni", "Ni", "Ni", "Ni", "W", "W", "Ni", "Ni", "Ni", "Ni", "Ni", "W", "Ni", "Ni", "W", "Ni", "Ga", "N", "Ga", "N", "Ga", "Ga", "N", "N", "N", "Al", "Al", "N", "N", "N", "Al", "Al", "N", "Ga", "Ga", "N", "Ga", "N", "Ga", "N", "Al", "N", "N", "Al", "Al", "N", "N", "Al", "N", "N", "N", "N", "Ga", "Ga", "Ga", "Ga", "Al", "N", "Al", "N", "Al", "N", "Al", "N", "Ga", "N", "Ga", "N", "Ga", "N", "Ga", "N", "Al", "N", "Al", "N", "Al", "N", "Al", "N", "Ga", "N", "Ga", "N", "Ga", "N", "Ga", "N", "Al", "N", "Al", "N", "Al", "N", "Al", "N", "Ga", "N", "Ga", "N", "Ga", "N", "Ga", "N", "Al", "N", "Al", "N", "Al", "N", "Al", "N", "Ga", "N", "Ga", "N", "Ga", "N", "Ga", "N", "Al", "N", "Al", "N", "Al", "N", "Al", "N", "Ga", "N", "Ga", "N", "Ga", "N", "Ga", "N", "Al", "Al", "Al", "Al", "N", "N", "N", "N", "Ga", "N", "Ga", "N", "Ga", "N", "N", "Ga", "N", "N", "Al", "N", "Al", "Al", "Al", "N", "N", "Ga", "N", "N", "Ga", "N", "Ga", "Ga", "Ni", "Ni", "Ni", "W", "Ni", "Ni", "Ni", "W", "Ni", "Ni", "Ni", "W", "Ni", "Ni", "Ni", "W", "Ni", "Ni", "Ni", "Ni", "W", "W", "Ni", "Ni", "Ni", "Ni", "Ni", "Ni", "Ni", "Ni", "W", "W", "Ni", "Ni", "Ni", "Ni", "Ni", "Ni", "Ni", "Ni", "W", "W", "Ni", "Ni", "Ni", "Ni", "Ni", "Ni", "Ni", "Ni", "W", "W", "Ni", "Ni", "Ni", "Ni", "Ni", "Ni", "Ni", "Ni"], "cartesian_positions_angstrom": [[-0.318, 3.504, -16.767], [-2.671, 1.83, -16.724], [1.887, 5.056, -16.705], [-2.916, 7.491, -16.653], [-3.789, 3.939, -16.632], [-7.383, 4.493, -16.619], [-8.555, 6.566, -16.623], [-5.121, 5.985, -16.595], [-6.377, 8.077, -16.617], [-1.616, 5.452, -16.622], [1.246, 3.5, -15.018], [-1.851, 3.131, -14.992], [-4.564, 7.771, -14.954], [-1.162, 7.366, -14.94], [-3.456, 5.556, -14.845], [-5.725, 4.326, -14.817], [-5.826, 9.966, -14.794], [-6.98, 6.42, -14.743], [1.329, 5.912, -14.306], [-1.255, 5.142, -13.973], [-6.304, 8.128, -13.358], [-6.219, 5.265, -13.296], [-0.018, 2.714, -13.27], [-0.231, 0.703, -13.177], [-3.275, 3.384, -13.175], [-3.037, 7.452, -13.13], [-2.896, 5.492, -13.011], [0.136, 5.701, -12.933], [-6.297, 8.356, -11.457], [-6.286, 5.026, -11.416], [3.124, 5.164, -11.378], [-0.01, 3.201, -11.382], [-3.133, 8.214, -11.354], [-3.162, 3.263, -11.27], [0.005, 5.087, -11.203], [-3.118, 5.136, -11.177], [-7.844, 5.671, -10.523], [-7.847, 7.635, -10.505], [-4.756, 7.636, -10.485], [-4.765, 5.678, -10.457], [-1.577, 2.534, -10.443], [1.593, 5.682, -10.395], [-1.562, 7.634, -10.39], [-1.547, 5.688, -10.337], [-7.86, 5.106, -8.658], [1.576, 3.196, -8.678], [-4.73, 8.308, -8.675], [-4.737, 5.109, -8.61], [1.589, 5.094, -8.594], [-1.57, 3.202, -8.625], [-4.72, 3.22, -8.603], [-1.567, 5.092, -8.549], [-6.305, 5.682, -7.73], [0.019, 0.574, -7.725], [-3.161, 5.683, -7.712], [0.015, 5.672, -7.693], [-6.294, 7.646, -7.731], [0.01, 2.538, -7.726], [-3.161, 7.65, -7.72], [-3.142, 2.542, -7.701], [-3.15, 5.108, -5.888], [-3.144, 3.215, -5.901], [0.005, 5.1, -5.881], [0.003, 3.205, -5.914], [-6.295, 5.109, -5.9], [-3.15, 8.311, -5.911], [0.006, 0.008, -5.898], [-6.292, 8.307, -5.919], [-4.718, 2.55, -4.994], [-1.573, 5.681, -4.994], [-1.573, 2.55, -4.994], [1.573, 5.681, -4.994], [-4.718, 7.647, -4.994], [-4.718, 5.681, -4.994], [1.573, 2.55, -4.994], [-7.864, 5.681, -4.994], [-1.573, 5.109, -3.178], [-1.573, 3.217, -3.178], [1.573, 5.109, -3.178], [1.573, 3.217, -3.178], [-4.718, 5.109, -3.178], [-4.718, 3.217, -3.178], [-7.864, 5.109, -3.178], [-4.718, 8.314, -3.178], [-3.145, 2.55, -2.27], [0.0, 5.681, -2.27], [0.0, 2.55, -2.27], [0.0, 0.584, -2.27], [-3.145, 7.647, -2.27], [-3.145, 5.681, -2.27], [-6.291, 7.647, -2.27], [-6.291, 5.681, -2.27], [0.0, 5.109, -0.454], [0.0, 3.217, -0.454], [0.0, 0.012, -0.454], [-6.291, 8.314, -0.454], [-3.145, 5.109, -0.454], [-3.145, 3.217, -0.454], [-6.291, 5.109, -0.454], [-3.145, 8.314, -0.454], [-1.573, 2.55, 0.454], [1.573, 5.681, 0.454], [1.573, 2.55, 0.454], [-7.864, 5.681, 0.454], [-4.718, 2.55, 0.454], [-1.573, 5.681, 0.454], [-4.718, 7.647, 0.454], [-4.718, 5.681, 0.454], [1.573, 5.109, 2.27], [1.573, 3.217, 2.27], [-7.864, 5.109, 2.27], [-4.718, 8.314, 2.27], [-1.573, 5.109, 2.27], [-1.573, 3.217, 2.27], [-4.718, 5.109, 2.27], [-4.718, 3.217, 2.27], [0.0, 2.55, 3.178], [0.0, 0.584, 3.178], [-6.291, 7.647, 3.178], [-6.291, 5.681, 3.178], [-3.145, 2.55, 3.178], [0.0, 5.681, 3.178], [-3.145, 7.647, 3.178], [-3.145, 5.681, 3.178], [0.0, 0.012, 4.994], [-6.291, 8.314, 4.994], [-6.291, 5.109, 4.994], [-3.145, 8.314, 4.994], [0.0, 5.109, 4.994], [0.0, 3.217, 4.994], [-3.145, 5.109, 4.994], [-3.145, 3.217, 4.994], [1.576, 2.551, 5.898], [-7.863, 5.683, 5.913], [-4.72, 7.652, 5.898], [-4.72, 5.689, 5.908], [-1.575, 2.547, 5.885], [1.574, 5.681, 5.908], [-4.716, 2.552, 5.888], [-1.574, 5.687, 5.901], [-1.575, 5.109, 7.705], [1.575, 5.106, 7.718], [-4.722, 5.116, 7.717], [-7.859, 5.111, 7.726], [-4.712, 3.224, 7.702], [-1.579, 3.216, 7.701], [-4.72, 8.315, 7.733], [1.58, 3.211, 7.734], [-0.018, 2.531, 8.577], [-0.005, 5.689, 8.614], [-3.126, 7.647, 8.592], [-3.146, 5.688, 8.625], [-3.147, 2.551, 8.602], [0.004, 0.572, 8.644], [-6.293, 5.694, 8.651], [-6.283, 7.641, 8.632], [-0.04, 3.236, 10.378], [-3.086, 8.351, 10.383], [0.01, 5.118, 10.415], [-3.124, 3.24, 10.418], [-3.159, 5.122, 10.433], [-6.296, 10.203, 10.476], [-6.282, 5.14, 10.484], [-6.287, 8.311, 10.526], [1.561, 5.699, 11.281], [1.484, 2.566, 11.271], [-1.569, 5.715, 11.311], [-4.701, 5.723, 11.336], [-4.593, 7.711, 11.345], [-7.881, 5.658, 11.397], [-1.564, 2.563, 11.38], [-4.683, 2.673, 11.398], [-7.494, 4.555, 13.093], [1.695, 5.126, 13.111], [-5.114, 6.176, 13.188], [-1.643, 5.648, 13.302], [-3.892, 4.112, 13.309], [-8.475, 6.655, 13.312], [-0.431, 3.554, 13.37], [-6.39, 8.261, 13.415], [-2.941, 7.712, 13.43], [-2.662, 2.12, 13.468], [-6.802, 6.451, 15.034], [-5.613, 4.403, 15.063], [-3.456, 5.915, 15.037], [-5.942, 9.997, 15.038], [0.093, 5.389, 15.052], [-0.88, 1.833, 15.077], [-2.156, 3.916, 15.05], [1.295, 3.361, 15.063], [-4.644, 7.975, 15.07], [-1.226, 7.417, 15.095], [-1.683, 5.665, 16.837], [-6.394, 8.213, 16.869], [1.788, 5.152, 16.835], [-2.933, 7.719, 16.834], [-0.433, 3.61, 16.82], [-5.134, 6.175, 16.842], [-2.649, 2.089, 16.827], [-7.376, 4.646, 16.827], [0.887, 1.59, 16.824], [-3.85, 4.14, 16.822], [-5.606, 4.392, 18.6], [-0.891, 1.839, 18.599], [-2.137, 3.887, 18.595], [-6.88, 6.427, 18.609], [-1.19, 7.45, 18.593], [-5.935, 9.99, 18.608], [-3.432, 5.917, 18.597], [1.256, 3.356, 18.605], [0.091, 5.408, 18.594], [-4.631, 7.965, 18.604], [-6.424, 8.206, 20.366], [-1.648, 5.668, 20.356], [-2.914, 7.713, 20.346], [1.768, 5.158, 20.384], [-5.133, 6.18, 20.354], [-0.434, 3.605, 20.396], [-7.389, 4.629, 20.369], [-2.638, 2.097, 20.374], [-3.818, 4.15, 20.356], [0.849, 1.576, 20.388], [-0.905, 1.83, 22.168], [-5.582, 4.407, 22.085], [-6.882, 6.422, 22.13], [-2.155, 3.9, 22.182], [-5.967, 9.955, 22.144], [-1.182, 7.453, 22.114], [1.274, 3.345, 22.18], [-3.389, 5.944, 22.097], [-4.636, 7.951, 22.102], [0.066, 5.4, 22.163]]}, "structure_relaxed_in_r2scan": {"lattice_angstrom": [[3.145, 5.098, 0.0], [-9.436, 5.098, 0.0], [4.678, -2.405, 40.537]], "species": ["Ni", "Ni", "Ni", "Ni", "Ni", "Ni", "Ni", "Ni", "W", "W", "Ni", "Ni", "Ni", "Ni", "Ni", "W", "Ni", "Ni", "W", "Ni", "Ga", "N", "Ga", "N", "Ga", "Ga", "N", "N", "N", "Al", "Al", "N", "N", "N", "Al", "Al", "N", "Ga", "Ga", "N", "Ga", "N", "Ga", "N", "Al", "N", "N", "Al", "Al", "N", "N", "Al", "N", "N", "N", "N", "Ga", "Ga", "Ga", "Ga", "Al", "N", "Al", "N", "Al", "N", "Al", "N", "Ga", "N", "Ga", "N", "Ga", "N", "Ga", "N", "Al", "N", "Al", "N", "Al", "N", "Al", "N", "Ga", "N", "Ga", "N", "Ga", "N", "Ga", "N", "Al", "N", "Al", "N", "Al", "N", "Al", "N", "Ga", "N", "Ga", "N", "Ga", "N", "Ga", "N", "Al", "N", "Al", "N", "Al", "N", "Al", "N", "Ga", "N", "Ga", "N", "Ga", "N", "Ga", "N", "Al", "N", "Al", "N", "Al", "N", "Al", "N", "Ga", "N", "Ga", "N", "Ga", "N", "Ga", "N", "Al", "Al", "Al", "Al", "N", "N", "N", "N", "Ga", "N", "Ga", "N", "Ga", "N", "N", "Ga", "N", "N", "Al", "N", "Al", "Al", "Al", "N", "N", "Ga", "N", "N", "Ga", "N", "Ga", "Ga", "Ni", "Ni", "Ni", "W", "Ni", "Ni", "Ni", "W", "Ni", "Ni", "Ni", "W", "Ni", "Ni", "Ni", "W", "Ni", "Ni", "Ni", "Ni", "W", "W", "Ni", "Ni", "Ni", "Ni", "Ni", "Ni", "Ni", "Ni", "W", "W", "Ni", "Ni", "Ni", "Ni", "Ni", "Ni", "Ni", "Ni", "W", "W", "Ni", "Ni", "Ni", "Ni", "Ni", "Ni", "Ni", "Ni", "W", "W", "Ni", "Ni", "Ni", "Ni", "Ni", "Ni", "Ni", "Ni"], "cartesian_positions_angstrom": [[-0.281, 3.509, -16.818], [-2.683, 1.867, -16.723], [1.908, 5.118, -16.671], [-2.908, 7.511, -16.646], [-3.78, 3.963, -16.604], [-7.373, 4.503, -16.603], [-8.543, 6.566, -16.641], [-5.144, 5.985, -16.571], [-6.401, 8.1, -16.61], [-1.583, 5.468, -16.59], [1.181, 3.526, -15.011], [-1.763, 3.102, -15.001], [-4.572, 7.804, -14.946], [-1.194, 7.366, -14.922], [-3.431, 5.634, -14.856], [-5.719, 4.35, -14.796], [-5.852, 9.99, -14.809], [-7.004, 6.435, -14.739], [1.324, 5.907, -14.257], [-1.238, 5.112, -13.987], [-6.321, 8.136, -13.37], [-6.225, 5.307, -13.292], [-0.004, 2.69, -13.254], [-0.234, 0.676, -13.149], [-3.252, 3.38, -13.214], [-3.009, 7.467, -13.137], [-2.895, 5.5, -13.021], [0.11, 5.768, -12.905], [-6.3, 8.359, -11.443], [-6.285, 5.036, -11.428], [3.121, 5.159, -11.362], [-0.008, 3.213, -11.364], [-3.136, 8.229, -11.341], [-3.153, 3.27, -11.277], [0.002, 5.098, -11.204], [-3.115, 5.142, -11.202], [-7.844, 5.678, -10.505], [-7.848, 7.64, -10.505], [-4.753, 7.639, -10.495], [-4.76, 5.683, -10.449], [-1.58, 2.543, -10.452], [1.592, 5.69, -10.377], [-1.556, 7.644, -10.408], [-1.55, 5.697, -10.329], [-7.86, 5.108, -8.662], [1.577, 3.199, -8.662], [-4.73, 8.309, -8.665], [-4.735, 5.112, -8.621], [1.587, 5.098, -8.594], [-1.568, 3.206, -8.616], [-4.718, 3.222, -8.599], [-1.569, 5.098, -8.556], [-6.303, 5.683, -7.723], [0.019, 0.577, -7.716], [-3.162, 5.687, -7.705], [0.013, 5.677, -7.685], [-6.292, 7.646, -7.733], [0.01, 2.539, -7.728], [-3.159, 7.651, -7.728], [-3.142, 2.545, -7.707], [-3.151, 5.108, -5.894], [-3.144, 3.214, -5.894], [0.004, 5.1, -5.886], [0.003, 3.206, -5.907], [-6.295, 5.108, -5.906], [-3.15, 8.31, -5.906], [0.006, 0.008, -5.902], [-6.291, 8.306, -5.911], [-4.718, 2.55, -4.994], [-1.573, 5.681, -4.994], [-1.573, 2.55, -4.994], [1.573, 5.681, -4.994], [-4.718, 7.647, -4.994], [-4.718, 5.681, -4.994], [1.573, 2.55, -4.994], [-7.864, 5.681, -4.994], [-1.573, 5.109, -3.178], [-1.573, 3.217, -3.178], [1.573, 5.109, -3.178], [1.573, 3.217, -3.178], [-4.718, 5.109, -3.178], [-4.718, 3.217, -3.178], [-7.864, 5.109, -3.178], [-4.718, 8.314, -3.178], [-3.145, 2.55, -2.27], [0.0, 5.681, -2.27], [0.0, 2.55, -2.27], [0.0, 0.584, -2.27], [-3.145, 7.647, -2.27], [-3.145, 5.681, -2.27], [-6.291, 7.647, -2.27], [-6.291, 5.681, -2.27], [0.0, 5.109, -0.454], [0.0, 3.217, -0.454], [0.0, 0.012, -0.454], [-6.291, 8.314, -0.454], [-3.145, 5.109, -0.454], [-3.145, 3.217, -0.454], [-6.291, 5.109, -0.454], [-3.145, 8.314, -0.454], [-1.573, 2.55, 0.454], [1.573, 5.681, 0.454], [1.573, 2.55, 0.454], [-7.864, 5.681, 0.454], [-4.718, 2.55, 0.454], [-1.573, 5.681, 0.454], [-4.718, 7.647, 0.454], [-4.718, 5.681, 0.454], [1.573, 5.109, 2.27], [1.573, 3.217, 2.27], [-7.864, 5.109, 2.27], [-4.718, 8.314, 2.27], [-1.573, 5.109, 2.27], [-1.573, 3.217, 2.27], [-4.718, 5.109, 2.27], [-4.718, 3.217, 2.27], [0.0, 2.55, 3.178], [0.0, 0.584, 3.178], [-6.291, 7.647, 3.178], [-6.291, 5.681, 3.178], [-3.145, 2.55, 3.178], [0.0, 5.681, 3.178], [-3.145, 7.647, 3.178], [-3.145, 5.681, 3.178], [0.0, 0.012, 4.994], [-6.291, 8.314, 4.994], [-6.291, 5.109, 4.994], [-3.145, 8.314, 4.994], [0.0, 5.109, 4.994], [0.0, 3.217, 4.994], [-3.145, 5.109, 4.994], [-3.145, 3.217, 4.994], [1.576, 2.552, 5.905], [-7.863, 5.686, 5.902], [-4.72, 7.652, 5.906], [-4.719, 5.691, 5.899], [-1.576, 2.548, 5.893], [1.573, 5.683, 5.899], [-4.716, 2.552, 5.896], [-1.574, 5.689, 5.892], [-1.577, 5.113, 7.709], [1.571, 5.112, 7.723], [-4.722, 5.12, 7.722], [-7.862, 5.115, 7.726], [-4.712, 3.228, 7.697], [-1.581, 3.218, 7.696], [-4.72, 8.318, 7.726], [1.578, 3.216, 7.726], [-0.018, 2.54, 8.589], [-0.01, 5.699, 8.604], [-3.126, 7.654, 8.604], [-3.144, 5.696, 8.616], [-3.15, 2.559, 8.619], [0.003, 0.582, 8.627], [-6.295, 5.704, 8.632], [-6.286, 7.649, 8.64], [-0.042, 3.246, 10.37], [-3.085, 8.37, 10.377], [-0.0, 5.128, 10.423], [-3.126, 3.248, 10.419], [-3.162, 5.133, 10.444], [-6.294, 10.219, 10.476], [-6.285, 5.163, 10.481], [-6.283, 8.324, 10.5], [1.56, 5.703, 11.257], [1.483, 2.603, 11.302], [-1.576, 5.73, 11.311], [-4.707, 5.756, 11.304], [-4.592, 7.74, 11.368], [-7.881, 5.686, 11.375], [-1.562, 2.568, 11.404], [-4.683, 2.696, 11.432], [-7.487, 4.529, 13.077], [1.638, 5.062, 13.087], [-5.063, 6.199, 13.183], [-1.638, 5.632, 13.305], [-3.881, 4.106, 13.34], [-8.475, 6.636, 13.302], [-0.456, 3.519, 13.371], [-6.382, 8.257, 13.433], [-2.923, 7.71, 13.436], [-2.677, 2.102, 13.475], [-6.814, 6.441, 15.024], [-5.603, 4.393, 15.063], [-3.44, 5.908, 15.04], [-5.929, 9.974, 15.029], [0.082, 5.363, 15.049], [-0.886, 1.813, 15.07], [-2.154, 3.915, 15.06], [1.298, 3.366, 15.055], [-4.636, 7.947, 15.068], [-1.229, 7.382, 15.1], [-1.682, 5.647, 16.84], [-6.394, 8.197, 16.863], [1.803, 5.159, 16.825], [-2.918, 7.732, 16.829], [-0.445, 3.566, 16.809], [-5.146, 6.14, 16.836], [-2.635, 2.085, 16.828], [-7.363, 4.646, 16.83], [0.877, 1.567, 16.825], [-3.857, 4.118, 16.832], [-5.604, 4.385, 18.603], [-0.889, 1.822, 18.605], [-2.118, 3.895, 18.601], [-6.868, 6.445, 18.6], [-1.192, 7.418, 18.592], [-5.953, 9.944, 18.6], [-3.412, 5.924, 18.594], [1.263, 3.358, 18.603], [0.083, 5.381, 18.587], [-4.644, 7.937, 18.605], [-6.43, 8.193, 20.371], [-1.632, 5.66, 20.355], [-2.901, 7.727, 20.341], [1.772, 5.167, 20.388], [-5.14, 6.147, 20.348], [-0.433, 3.574, 20.408], [-7.38, 4.636, 20.36], [-2.628, 2.101, 20.376], [-3.824, 4.131, 20.353], [0.84, 1.551, 20.383], [-0.896, 1.816, 22.172], [-5.6, 4.387, 22.087], [-6.879, 6.434, 22.123], [-2.142, 3.903, 22.175], [-5.972, 9.929, 22.142], [-1.186, 7.437, 22.12], [1.281, 3.35, 22.201], [-3.367, 5.96, 22.07], [-4.629, 7.939, 22.086], [0.062, 5.386, 22.18]]}}], "run_times": ["structure search with the learned potential PET-MAD, 2 runs (232 atoms): 1,141 to 1,264 s each on 16 vCPUs (AMD EPYC).", "r²SCAN relaxation in our DFT code, 2 runs (232 atoms): 520 to 585 s each on 16 vCPUs (AMD EPYC).", "r²SCAN single point in our DFT code (232 atoms): 3,129 s on 60 vCPUs (Intel Xeon).", "r²SCAN single point in our DFT code (232 atoms): 249 s on 60 vCPUs (Intel Xeon)."]}